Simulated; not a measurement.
{"film": "Ti5Si3", "face": "Ti₅Si₃(0001)", "precursor": "Ti(CH3)2Cp2", "co_reactants": ["SiH3N(CH3)2"], "abbreviations": {"CpH": "cyclopentadiene, C5H6", "Cp": "cyclopentadienyl, C5H5"}, "about": "A calculated cycle of thermal atomic layer deposition (ALD), in growth on one face of the film itself, so it says nothing of nucleation on another material. Its values are calculated, and use a measurement only where they say so. The precursor and the process may never have been tried, and volatility wasn't calculated. * marks an adsorbed species, (g) a gas and (s) a solid. Formulas show which atoms are joined, and no multiple bonds.", "caveat": "In rev-vdW-DF2's tests of this slab with Cl, CO and an adatom, a finer k-mesh than the energies' moved an energy of adsorption by up to 0.005 eV (0.2%), and more held layers by 0.08 eV (3.8%), where the percentages are of those energies' mean size. The moments lie in the slab's held underside, and the calculated crystal has none. They vary by a few μB a cell with the method and the k-mesh, at little cost in energy. r²SCAN+rVV10 would make the clean slab a stronger magnet, and 10 meV an atom lower than without spin, but that state isn't used.", "series": ["Thermal ALD on Ti₅Si₃(0001) with SiH3N(CH3)2, in which the metal's precursor changes", "Thermal ALD on Ti₅Si₃(0001) from Ti(CH3)2Cp2, in which the co-reactant changes", "Thermal ALD from Ti(CH3)2Cp2 and SiH3N(CH3)2, in which the film or its face changes"], "conditions": "Ti(CH3)2Cp2 at 10 Pa for 2 s, then SiH3N(CH3)2 at 100 Pa for 10 s, each followed by 5 s in vacuum.", "method": {"slab": "The slab was cut from the crystal at rev-vdW-DF2's lattice (a = 7.444, c = 5.105 Å), and is 7.7 Å thick, with its lowest 53% of atoms held and Si and Ti outermost. In rev-vdW-DF2 it had the lowest surface energy of 13 endings of 3 low-index faces that aren't polar, each in its smallest cell, at chemical potentials midway between those of the film's equilibria with its two neighbouring solids. It's a magnet in rev-vdW-DF2, with up to 0.3 μB on an atom, and the learned potentials that proposed its structures take no spin.", "dft": "Plane-wave PAW DFT in our DFT code. Each adsorbed fragment and each step was calculated alone on a slab about 11 to 14 Å wide. Learned potentials proposed poses and paths, and rev-vdW-DF2 gave the structures and the adsorbates' harmonic vibrations. r²SCAN+rVV10, optB88-vdW and RPBE are single points on those. optB88-vdW is close kin to rev-vdW-DF2, so their agreement shows little. RPBE has no dispersion, and can leave a molecule unbound on those structures, which acts as a false barrier to its landing, so its kinetics means little for bulky precursors. r²SCAN+rVV10 would make this slab a magnet, so for states with a moment it ran without spin, and rev-vdW-DF2's change with spin was added. ", "network": "The steps were listed by rule: the loss of each ligand, the scissions of small fragments, chosen transfers of H and of ligands, and the ways to volatile products. A step outside that list may be faster. A metal complex or silane that any of our cycles doses is taken only in the pose in which it lands, even where a step makes it on the face. Some have a form that is lower by 0.2 to about 2 eV, so such a step can be far too slow. A larger ligand breaks down only by the one or two routes that a rough search with the learned potential PET-MAD found easiest, and takes H in one order. That choice matters: for one Ru precursor, adding other cycles' carbon fragments cut the growth 7 to 600 times, and the precursor's own deposition thousands of times.", "rates": "Harmonic transition-state theory, on the adsorbates' own modes less a saddle's lowest, with those under 50 cm⁻¹ raised to that, and ideal gases with their full entropy. There's no tunnelling, and equivalent paths count once. Diffusion and a molecule's landing in its adsorbed state are assumed to have no barrier. An atom joins or leaves a solid, with no barrier, as a bare adatom. On a flat face a lone one usually lies well above the solid, so the last ligand may leave more easily at a real step or island. A metal atom can also do so with one of the face's O, as at a kink, and in a further run with one halogen. Either can give etching, which may or may not be real. Where DFT's layers of a compound film's own elements, or of Al or Zn, gather into islands, atoms also pass straight between those and the solids, which can speed etching as well as growth, though a step's values are a lone adatom's. Other atoms first have to leave theirs.", "simulation": "Our own mean-field rate equations, with 15 sites a nm² and nothing fitted to measurements, ran from the clean face for up to 100 cycles. Residues can go on building up for thousands, so even a growth that isn't marked as still changing may later fall, or stop. By-products never return, one with a metal, Si or B but no C or H leaves no faster than its vapour pressure in that functional allows (where it isn't also a reactant, and the calculated solids and 100 Pa of O2 can make it up; RPBE's is often many powers of ten above the others', and can give false etching), and the face keeps its structure. In a cycle, residues stay on top and block the face, and a solid that their chemical potentials favour is only noted. The precursor was also run by itself, on the steps that all its cycles on this face share, and once more with its metal's carbides, nitrides, oxides and phosphides free to grow and one atomic layer of the film within reach. Any carbon of its own can also become graphite, with no barrier, in a third such run, and in no other. In those three its own O, and its N except on a nitride, are crowded as its other fragments are. No other solid has a surface of its own, so the model can miss the growth of an oxide that ends a real window. The cycles ended sooner only where they repeated exactly, or were very slow to integrate. Any others are marked as still changing if their deposit varied by over 5% plus 0.005 atoms a nm² in the last 30, unless they swing. A swing's mean can depend on the time steps. The metal and each calculated compound of the film's two elements can grow, with no barrier to nucleation or to mixing, though a bare metal atom reaches a compound only through its pure solid, and one atomic layer of the earlier film can react in each cycle, or in the whole of a reactant's run by itself. Many windows rest on that depth. Si or B that nothing takes up stays adsorbed, so its dose limits itself by assumption. Bare foreign adatoms that are under 1e-20 a site name no solid, unless the face also holds islands of them, or bare carbon chains.", "crowding": "A fragment's binding weakens as in DFT's layers of it, or of one with the same two or more atoms other than H, and steeply beyond the densest, which a small cell can make too sharp for a large ligand. Any other, and NH3, is raised by the layer's spreading pressure times its van der Waals footprint, and if it's volatile by at most its binding. Any attraction in DFT's layers is left out, unless single atoms gather into islands. A gas with a calculated vapour pressure counts as volatile above 1e-4 Pa, a sharp switch that can itself start or stop the growth. Only this cycle's own layers lend their curves, so another cycle on this face may crowd the same fragment differently. A molecule that may lie on top of the layer takes almost no room, so one that evaporates slowly can pile up past a layer. A metal complex's saddle is raised as its reactants are, and any other by the mean of its two sides. There are no hydrogen bonds between unlike species, so NH3 and H2O are hindered too much. In 5678 of our rev-vdW-DF2 calculations of a fragment or a saddle in a layer of another, made after this rule was chosen, the mean rise was 0.52 eV, and 0.80 eV by this rule, whose mean error was 0.50 eV (77% of the rises' mean size). 40% of those layers were of O, CO, Cl or F, and 75% on pure metals. A full layer can jam, since a step's products need their whole size in it, which can give a false lack of growth. Growth can be very sensitive to those sizes: making one residue 7% smaller cut one cycle's a hundredfold, and giving fragments that differ only in H their own sizes, in place of one, moved some onsets by over 200 K, in several functionals alike. The model also assumes that H crowds only H, that bare metal atoms crowd only each other, that a co-reactant's own O, N, halogen, Si, B, Al or Zn species crowd only each other (but for O beside a halide or oxide precursor), and that all the rest crowd each other. In DFT's layers those groups do crowd each other. The assumption stands in for a real layer's defects and for reactions on top of it, so the groups' amounts can add up to more than a real face holds. One further run has a single group. Where a layer was calculated in two cells, and its lone fragment binds more strongly in the wider one than in the narrower, that gain is left out, as is any smaller repulsion."}, "checks_against_measurements": ["This model missed our pass mark against published processes (70% of each outcome right, and temperatures within 50 K, better than guessing their median and 75% in order). So did an earlier version, whose cases guided its changes. It ran at its own doses, on flat faces, and is fitted to no case, but wasn't built blind to any. Growth counted, self-limited or not, at any temperature that the paper tried, unless one foreign solid stayed favoured. The figures are rev-vdW-DF2's. Its new cases are too few for a pass. Of 6 processes that grew the metal, it grew it in 3, but all of those are just old cases with one more dose. In 6 that grew an oxide or a nitride, it grew no metal, but nothing else either. For 7 precursors, its temperatures of decomposition were a mean 219 K from the published ones (42% of the absolute temperature; +162 K with its sign), or 120 K (23%; +40 K) if their carbon can become graphite, against 85 K for guessing their median. Many of the published ones are only upper bounds, and one is disputed. On the old cases, which are no test of the changes, it grew the metal in 19 of the 24 that did (RPBE in 4, and rev-vdW-DF2 in 2 if every adsorbate crowds every other), and wrongly in 3 of the 11 that didn't. It was off by 78 K (16%; +58 K) in 18 lowest reported temperatures of growth, against 47 K for guessing, and by 267 K (50%; +255 K) in 8 of decomposition, or 126 K (24%; +37 K) with graphite, against 86 K. Temperatures outside 50 to 650 °C count as those ends, and without graphite 9 of the 15 precursors didn't decompose below 650 °C. Most of the processes that grew the metal burn the ligands of Ru, Rh or Ir, and none confirms the model's growth from a chloride, or of a silicide or an aluminide.", "The model also missed our pass mark on published processes for Co, Cu, Ni, Pt, W and four nitrides, with no silicide or aluminide among them. They were listed beforehand, but the model was then changed after runs on closely related cycles, and a few weren't calculated. In rev-vdW-DF2 it grew the metal in 13 of 15 that did (7 if every adsorbate crowds every other, and 4 in RPBE), though two of those were only a Cu precursor's own decomposition. The count stayed at 13 until more of nitrogen's steps were added, which made it 14, but that came after these results had been seen, so the gain is no test. It grew the metal in just 2 of 12 more that had been set aside as poorer tests. It grew a conducting nitride in 2 of 10 that did, and only from 450 °C. Of 28 that gave an oxide, another nitride or nothing, it wrongly grew the conductor in 11 (4 with that crowding), and nothing in 14. With O₂ or O₃ as the only co-reactant, all 12 processes of Co, Cu, Ni and W really gave oxides, but it gave the metal in 7. It was off by a mean 122 K (23% of the absolute temperature; +89 K with its sign) in 11 lowest reported temperatures of growth, most of all on the nitrides, against 79 K for guessing their median. In 11 temperatures of decomposition, many only bounds and none on Cu or Ni, it was off by 264 K (51%; +264 K), or 135 K (26%; +84 K) with graphite, against 66 K. Those figures count as 650 °C the 2 that didn't grow below that, and the 7 that didn't decompose (1 with graphite).", "Against the tabulated enthalpies of 26 whole reactions of 12 precursors (halides, carbonyls and RuO₄), for each molecule of precursor, the mean absolute error was 1.57 eV (47% of the mean size) in rev-vdW-DF2, 1.59 (47%) in r²SCAN+rVV10, 1.94 (57%) in optB88-vdW and 1.76 (52%) in RPBE. Every one was too far uphill in every method, so the methods' spread doesn't show this error. VASP repeated three of them in all but RPBE, and was a further 0.05 to 0.36 eV uphill (2% to 13% of the error). In rev-vdW-DF2, 93 differences between them of over 0.3 eV (5.1 on average) were 15% off, and 95% had the right sign. So rev-vdW-DF2 missed our pass mark (0.5 eV and 15%). For 3 that burn two precursors' ligands, the mean absolute error was 5.53 eV (8.9% of the mean size) in rev-vdW-DF2, 4.46 (7.1%) in r²SCAN+rVV10, 5.67 (9.1%) in optB88-vdW and 4.88 (7.8%) in RPBE. So rev-vdW-DF2 missed our pass mark (the same).", "Against 15 barriers of small molecules on Ru, Rh, Ir and NiAl, derived from measurements (three are those of functionals that match molecular beams, one of them RPBE), the mean absolute error was 0.41 eV (46% of the mean size) in rev-vdW-DF2, 0.50 (55%) in r²SCAN+rVV10, 0.35 (39%) in optB88-vdW and 0.16 (18%) in RPBE. On average rev-vdW-DF2 put the 7 from the gas 0.56 eV (77%) too low, the 5 splittings on the surface 0.29 eV (31%) too low and the 3 recombinations 0.28 eV (22%) too high. In rev-vdW-DF2, 29 differences between them of over 0.2 eV (0.87 on average) were 58% off, and 86% had the right sign. So rev-vdW-DF2 missed our pass mark (0.2 eV and 25%, with differences under 50% off and 85% right in sign). RPBE met it. Trends between faces are barely tested. No measured case had a halogen, a precursor or a large ligand, or was on Mo or a silicide.", "Against 9 binding energies of H, O and small molecules on Ru, Rh and Ir, derived from measurements, the mean absolute error was 0.33 eV (29% of the mean size) in rev-vdW-DF2, 0.49 (43%) in r²SCAN+rVV10, 0.33 (29%) in optB88-vdW and 0.29 (25%) in RPBE. In rev-vdW-DF2, all of them were too strong. RPBE's error is mostly that of NH₃ and two alkanes, which it binds too weakly or not at all. In rev-vdW-DF2, 7 differences between them of over 0.2 eV (0.61 on average) were 25% off, and 100% had the right sign. So rev-vdW-DF2 missed our pass mark (0.2 eV and 25%, with differences under 50% off and 85% right in sign). Trends between faces are barely tested. No measured case had a halogen, a precursor or a large ligand, or was on Mo or a compound."], "this_network": {"fragments": 87, "steps": {"with a saddle": 128, "with no saddle on their lowest proposed path": 4, "with an estimated top": 6}, "layers": 17}, "how_steps_are_given": "Each functional's list is the reaction energy and the barrier (electronic, in eV), and log10 of the rate constant per second at 200, 300 and 400 °C. All are for the bare face, and count from reactants that lie apart, so crowding changes them. A rate is the constant times each reactant's coverage, and a landing's is for one site at its dose's pressure. The bonds and the prefactor are rev-vdW-DF2's, and the prefactor goes with the electronic barrier at 300 °C. The lists of fastest steps rank only scissions, chosen transfers and desorption, and not additions or most other reverse steps, which may be faster.", "cycle": {"simulation": "rev-vdW-DF2's at 400 °C", "outcome": "no growth of Ti5Si3, with solid SiC favoured", "route": "A closed route for one unit of film, which doesn't run at any useful rate. It's pieced together from the commonest steps in any of that simulation's cycles, with a preference for taking up a co-reactant and for ordinary by-products.", "net": {"reaction": "5 Ti(CH3)2Cp2(g) + 13 SiH3N(CH3)2(g) → Ti5Si3(s) + 10 cyclo[CH(SiH3)CHCHCHCH](g) + 13 CH3NCH2(g) + 5 C2H4(g) + 16 H2(g)", "electronic energy, and free energy at 200, 300 and 400 °C with each gas at 1 bar, in eV": {"rev-vdW-DF2": [26.93, 6.04, 2.45, -1.17], "r²SCAN+rVV10": [31.1, 10.22, 6.62, 3.0], "optB88-vdW": [27.67, 6.79, 3.19, -0.43], "RPBE": [21.63, 0.75, -2.85, -6.47]}, "agreement": "The functionals disagree on the sign at 300 °C, where they differ by up to 9.47 eV, or 251% of its mean size.", "by_other_methods": {"about": "Enthalpy at 298 K, partly from measurement. The gases and the solid's free atoms are in each method, in Gaussians, with rev-vdW-DF2's vibrations. The atoms condense by their elements' measured enthalpies of sublimation (CRC Handbook, 2000), and a compound forms from its elements in rev-vdW-DF2. It has no spin–orbit coupling, whose lowering of a heavy atom would put deposition further downhill. No rate or simulation uses it. Against the tabulated enthalpies of 12 reductions of gaseous halides and oxides by H₂, the mean absolute error was 0.46 eV (20% of the mean size) in ωB97M-V, 0.55 (23%) in ωB97M(2) and 0.35 (15%) in CCSD(T). So ωB97M-V missed our pass mark (0.5 eV and 15%). On the 26 reactions by which the slabs' methods were checked, the mean absolute error was 0.72 eV (21% of the mean size) in ωB97M-V, 0.85 (25%) in ωB97M(2) and 0.32 (9.4%) in CCSD(T). On the 3 that burn ligands, the mean absolute error was 1.68 eV (2.7% of the mean size) in ωB97M-V, 1.68 (2.7%) in ωB97M(2) and 0.32 (2.1%) in CCSD(T) (on the 1 that gave a value). No scored case had Rh or Ir.", "enthalpy_at_25_°C_eV": {"CCSD(T)": 25.03, "ωB97M-V": 23.06, "ωB97M(2)": 25.33}}}, "doses": [{"dose": "Ti(CH3)2Cp2", "sum": "5 Ti(CH3)2Cp2(g) + 3 Si* → Ti5Si3(s) + 10 cyclo[CCCCHCH]* + 5 C2H4(g) + 40 H*", "steps": [{"step": "Ti(CH3)2Cp2(g) → Ti(CH3)2Cp2*", "times": "5", "rev-vdW-DF2": [-1.81, 0.0, 3.7, 3.7, 3.7], "r²SCAN+rVV10": [-1.92, 0.0, 3.7, 3.7, 3.7], "optB88-vdW": [-1.82, 0.0, 3.7, 3.7, 3.7], "RPBE": [-0.14, 0.0, 0.1, -0.1, -0.2]}, {"step": "Ti(CH3)2Cp2* → Ti(CH2)(CH3)Cp2* + H*", "times": "5", "note": "Its top isn't a converged saddle, but is held where a learned potential's was.", "rev-vdW-DF2": [-1.99, 0.57, 9.0, 9.7, 10.2], "r²SCAN+rVV10": [-1.88, 0.71, 7.5, 8.5, 9.2], "optB88-vdW": [-1.64, 0.69, 7.6, 8.6, 9.3], "RPBE": [-0.64, 1.22, 2.0, 3.9, 5.3], "log10_prefactor": 14.7}, {"step": "Ti(CH2)(CH3)Cp2* → Ti(CH3)Cp2* + CH2*", "times": "5", "rev-vdW-DF2": [-1.8, 1.02, 0.2, 2.4, 3.9], "r²SCAN+rVV10": [-1.89, 0.9, 3.0, 4.4], "optB88-vdW": [-1.75, 0.77, 2.9, 4.6, 5.8], "RPBE": [-1.6, 0.31, 7.7, 8.6, 9.2], "bonds_at_the_saddle": "Ti–C 3.02 Å", "log10_prefactor": 11.3}, {"step": "Ti(CH3)Cp2* → TiCp2* + CH3*", "times": "5", "rev-vdW-DF2": [-0.87, 0.62, 7.0, 8.1, 8.9], "r²SCAN+rVV10": [-0.93, 0.71, 6.0, 7.3, 8.2], "optB88-vdW": [-0.86, 0.6, 7.2, 8.3, 9.0], "RPBE": [-0.85, 0.56, 7.5, 8.6, 9.3], "bonds_at_the_saddle": "Ti–C 3.20 Å", "log10_prefactor": 13.5}, {"step": "TiCp2* → Ti(cyclo[CCHCHCHCH])(Cp)* + H*", "times": "5", "rev-vdW-DF2": [-1.16, 0.76, 4.8, 6.2, 7.1], "r²SCAN+rVV10": [-1.19, 0.68, 5.7, 6.9, 7.7], "optB88-vdW": [-1.13, 0.78, 4.6, 6.0, 7.0], "RPBE": [-1.44, 0.55, 7.1, 8.1, 8.8], "bonds_at_the_saddle": "C–H 1.48 Å", "log10_prefactor": 12.9}, {"step": "Ti(cyclo[CCHCHCHCH])(Cp)* → Ti(Cp)* + cyclo[CCHCHCHCH]*", "times": "5", "note": "Its top isn't a converged saddle, but is held where a learned potential's was.", "rev-vdW-DF2": [0.05, 0.7, 6.1, 7.2, 8.0], "r²SCAN+rVV10": [0.02, 0.66, 6.6, 7.6, 8.3], "optB88-vdW": [0.05, 0.69, 6.3, 7.3, 8.1], "RPBE": [-0.12, 1.0, 2.9, 4.5, 5.7], "log10_prefactor": 13.3}, {"step": "Ti(Cp)* → Ti(cyclo[CCHCHCHCH])* + H*", "times": "5", "rev-vdW-DF2": [-0.74, 0.77, 5.8, 6.9, 7.7], "r²SCAN+rVV10": [-0.78, 0.84, 5.1, 6.4, 7.3], "optB88-vdW": [-0.58, 0.88, 4.6, 6.0, 6.9], "RPBE": [-0.17, 1.09, 2.4, 4.2, 5.4], "bonds_at_the_saddle": "C–H 1.52 Å", "log10_prefactor": 13.7}, {"step": "Ti(cyclo[CCHCHCHCH])* → Ti* + cyclo[CCHCHCHCH]*", "times": "5", "rev-vdW-DF2": [0.32, 0.75, 4.6, 5.9, 6.9], "r²SCAN+rVV10": [0.43, 0.9, 3.0, 4.6, 5.8], "optB88-vdW": [0.36, 0.74, 4.7, 6.1, 7.1], "RPBE": [0.55, 2.5, 4.3, 5.5], "bonds_at_the_saddle": "Ti–C 3.96 Å", "log10_prefactor": 12.6}, {"step": "cyclo[CCHCHCHCH]* → cyclo[CCCHCHCH]* + H*", "times": "10", "rev-vdW-DF2": [-1.62, 0.3, 10.9, 11.2, 11.5], "r²SCAN+rVV10": [-1.73, 0.31, 10.7, 11.1, 11.4], "optB88-vdW": [-1.61, 0.34, 10.4, 10.8, 11.1], "RPBE": [-1.49, 0.37, 10.1, 10.6, 10.9], "bonds_at_the_saddle": "C–H 1.44 Å", "log10_prefactor": 13.8}, {"step": "cyclo[CCCHCHCH]* → cyclo[CCCCHCH]* + H*", "times": "10", "rev-vdW-DF2": [-0.99, 1.29, 0.8, 2.9, 4.4], "r²SCAN+rVV10": [-1.05, 1.36, 0.0, 2.2, 3.8], "optB88-vdW": [-0.93, 1.37, -0.1, 2.2, 3.8], "RPBE": [-0.78, 1.44, -0.9, 1.5, 3.3], "bonds_at_the_saddle": "C–H 1.68 Å", "log10_prefactor": 14.2}, {"step": "CH3* → CH2* + H*", "times": "5", "rev-vdW-DF2": [-0.64, 1.09, 3.4, 5.2, 6.5], "r²SCAN+rVV10": [-0.66, 1.12, 3.1, 4.9, 6.2], "optB88-vdW": [-0.59, 1.14, 2.8, 4.7, 6.1], "RPBE": [-0.45, 1.13, 2.9, 4.8, 6.1], "bonds_at_the_saddle": "C–H 1.54 Å", "log10_prefactor": 14.8}, {"step": "2 CH2* → C2H4*", "times": "5", "rev-vdW-DF2": [0.51, 1.75, -7.0, -3.7, -1.3], "r²SCAN+rVV10": [0.52, 1.85, -8.0, -4.5, -2.1], "optB88-vdW": [0.42, 1.67, -6.2, -3.0, -0.8], "RPBE": [0.17, 1.54, -4.8, -1.8, 0.2], "bonds_at_the_saddle": "C–C 2.28 Å", "log10_prefactor": 11.7}, {"step": "C2H4* → C2H4(g)", "times": "5", "rev-vdW-DF2": [1.95, 1.95, -3.6, 0.0, 2.5], "r²SCAN+rVV10": [2.11, 2.11, -5.4, -1.5, 1.2], "optB88-vdW": [1.86, 1.86, -2.7, 0.7, 3.1], "RPBE": [1.07, 1.07, 5.8, 7.7, 9.1], "log10_prefactor": 17.1}, {"step": "Ti* → Ti(s)", "times": "5", "reaction_energy_eV": {"rev-vdW-DF2": 0.0, "r²SCAN+rVV10": -0.03, "optB88-vdW": -0.03, "RPBE": 0.03}}, {"step": "Ti(s) + Si* → TiSi(s)", "times": "5", "reaction_energy_eV": {"rev-vdW-DF2": -1.29, "r²SCAN+rVV10": -1.45, "optB88-vdW": -1.22, "RPBE": -1.39}}, {"step": "5/2 TiSi(s) → 1/2 Ti5Si3(s) + Si*", "times": "2", "reaction_energy_eV": {"rev-vdW-DF2": 0.51, "r²SCAN+rVV10": 0.6, "optB88-vdW": 0.47, "RPBE": 0.6}}]}, {"dose": "SiH3N(CH3)2", "sum": "13 SiH3N(CH3)2(g) + 10 cyclo[CCCCHCH]* + 40 H* → 10 cyclo[CH(SiH3)CHCHCHCH](g) + 13 CH3NCH2(g) + 16 H2(g) + 3 Si*", "steps": [{"step": "SiH3N(CH3)2(g) → SiH3N(CH3)2*", "times": "13", "rev-vdW-DF2": [-3.05, 0.0, 5.0, 4.9, 4.9], "r²SCAN+rVV10": [-3.24, 0.0, 5.0, 4.9, 4.9], "optB88-vdW": [-2.97, 0.0, 5.0, 4.9, 4.9], "RPBE": [-1.79, 0.0, 5.0, 4.9, 4.9]}, {"step": "SiH3N(CH3)2* → SiH2N(CH3)2* + H*", "times": "13", "rev-vdW-DF2": [-1.21, 0.34, 10.2, 10.7, 11.1], "r²SCAN+rVV10": [-1.26, 0.37, 9.8, 10.4, 10.8], "optB88-vdW": [-1.16, 0.38, 9.7, 10.4, 10.8], "RPBE": [-1.1, 0.4, 9.5, 10.2, 10.6], "bonds_at_the_saddle": "Si–H 2.00 Å", "log10_prefactor": 13.7}, {"step": "SiH2N(CH3)2* → SiHN(CH3)2* + H*", "times": "13", "rev-vdW-DF2": [-0.75, 0.41, 8.8, 9.5, 10.0], "r²SCAN+rVV10": [-0.76, 0.53, 7.5, 8.4, 9.1], "optB88-vdW": [-0.73, 0.42, 8.7, 9.4, 9.9], "RPBE": [-0.67, 0.56, 7.1, 8.2, 8.9], "bonds_at_the_saddle": "Si–H 2.01 Å", "log10_prefactor": 13.1}, {"step": "SiHN(CH3)2* → SiN(CH3)2* + H*", "times": "13", "rev-vdW-DF2": [-0.63, 0.68, 6.5, 7.8, 8.6], "r²SCAN+rVV10": [-0.64, 0.76, 5.7, 7.1, 8.0], "optB88-vdW": [-0.6, 0.74, 5.9, 7.3, 8.2], "RPBE": [-0.56, 0.77, 5.6, 7.0, 7.9], "bonds_at_the_saddle": "Si–H 1.94 Å", "log10_prefactor": 13.8}, {"step": "SiN(CH3)2* → N(CH3)2* + Si*", "times": "13", "rev-vdW-DF2": [-0.31, 3.7, 5.4, 6.6], "r²SCAN+rVV10": [-0.4, 1.06, 2.5, 4.4, 5.8], "optB88-vdW": [-0.24, 0.99, 3.2, 5.0, 6.3], "RPBE": [0.0, 0.82, 5.0, 6.5, 7.5], "bonds_at_the_saddle": "N–Si 2.52 Å", "log10_prefactor": 13.8}, {"step": "N(CH3)2* → CH3NCH2* + H*", "times": "13", "rev-vdW-DF2": [-1.29, 0.78, 5.8, 7.1, 7.9], "r²SCAN+rVV10": [-1.33, 0.81, 5.5, 6.8, 7.7], "optB88-vdW": [-1.24, 0.8, 5.6, 6.8, 7.7], "RPBE": [-1.05, 0.86, 4.9, 6.3, 7.3], "bonds_at_the_saddle": "C–H 1.84 Å", "log10_prefactor": 13.9}, {"step": "cyclo[CCCCHCH]* + H* → cyclo[CCCHCHCH]*", "times": "10", "rev-vdW-DF2": [0.99, 2.27, -10.6, -6.4, -3.4], "r²SCAN+rVV10": [1.05, 2.41, -12.0, -7.6, -4.5], "optB88-vdW": [0.93, 2.3, -10.9, -6.6, -3.6], "RPBE": [0.78, 2.22, -10.0, -5.9, -3.0], "bonds_at_the_saddle": "C–H 1.68 Å", "log10_prefactor": 13.6}, {"step": "cyclo[CCCHCHCH]* + H* → cyclo[CCHCHCHCH]*", "times": "10", "rev-vdW-DF2": [1.62, 1.91, -6.7, -3.2, -0.8], "r²SCAN+rVV10": [1.73, 2.04, -8.1, -4.3, -1.7], "optB88-vdW": [1.61, 1.95, -7.1, -3.6, -1.0], "RPBE": [1.49, 1.86, -6.1, -2.7, -0.3], "bonds_at_the_saddle": "C–H 1.44 Å", "log10_prefactor": 13.6}, {"step": "cyclo[CCHCHCHCH]* + H* → (Cp)*", "times": "10", "rev-vdW-DF2": [0.9, 1.66, -4.7, -1.6, 0.6], "r²SCAN+rVV10": [1.01, 1.79, -6.0, -2.7, -0.4], "optB88-vdW": [0.83, 1.65, -4.6, -1.5, 0.7], "RPBE": [0.69, 1.54, -3.4, -0.5, 1.5], "bonds_at_the_saddle": "C–H 1.53 Å", "log10_prefactor": 13.0}, {"step": "CH3NCH2* → CH3NCH2(g)", "times": "13", "rev-vdW-DF2": [2.88, 2.88, -12.1, -6.9, -3.2], "r²SCAN+rVV10": [3.06, 3.06, -14.1, -8.5, -4.6], "optB88-vdW": [2.79, 2.79, -11.2, -6.1, -2.6], "RPBE": [1.59, 1.59, 1.5, 4.4, 6.4], "log10_prefactor": 18.4}, {"step": "Si* + H* → SiH*", "times": "10", "rev-vdW-DF2": [0.9, 1.14, 1.4, 3.5, 5.0], "r²SCAN+rVV10": [0.99, 1.22, 0.6, 2.8, 4.4], "optB88-vdW": [0.88, 1.16, 1.2, 3.3, 4.8], "RPBE": [0.83, 1.09, 2.0, 3.9, 5.3], "bonds_at_the_saddle": "Si–H 2.11 Å", "log10_prefactor": 13.5}, {"step": "SiH* + H* → SiH2*", "times": "10", "rev-vdW-DF2": [0.86, 1.24, 0.4, 2.6, 4.2], "r²SCAN+rVV10": [0.9, 1.25, 0.3, 2.6, 4.2], "optB88-vdW": [0.84, 1.25, 0.3, 2.6, 4.2], "RPBE": [0.8, 1.13, 1.6, 3.6, 5.1], "bonds_at_the_saddle": "Si–H 2.12 Å", "log10_prefactor": 13.6}, {"step": "(Cp)* + SiH2* → cyclo[CH(SiH2)CHCHCHCH]*", "times": "10", "rev-vdW-DF2": [1.04, 1.38, -1.4, 1.1, 2.9], "r²SCAN+rVV10": [0.99, 1.32, -0.8, 1.7, 3.4], "optB88-vdW": [0.94, 1.4, -1.7, 0.9, 2.7], "RPBE": [0.57, 1.3, -0.5, 1.8, 3.5], "bonds_at_the_saddle": "Si–C 2.42 Å", "log10_prefactor": 13.3}, {"step": "cyclo[CH(SiH2)CHCHCHCH]* + H* → cyclo[CH(SiH3)CHCHCHCH]*, with no saddle by assumption", "times": "10", "note": "Many starts of cyclo[CH(SiH3)CHCHCHCH]* fell apart as they relaxed on the learned potential PET-MAD, so the simulation lets it split and rejoin with no saddle, beside any path that has one. DFT didn't test that.", "reaction_energy_eV": {"rev-vdW-DF2": 1.32, "r²SCAN+rVV10": 1.37, "optB88-vdW": 1.27, "RPBE": 0.93}}, {"step": "cyclo[CH(SiH3)CHCHCHCH]* → cyclo[CH(SiH3)CHCHCHCH](g)", "times": "10", "rev-vdW-DF2": [2.68, 2.68, -10.0, -5.1, -1.7], "r²SCAN+rVV10": [2.84, 2.84, -11.8, -6.6, -3.0], "optB88-vdW": [2.58, 2.58, -9.0, -4.3, -1.0], "RPBE": [1.64, 1.64, 1.1, 4.0, 6.1], "log10_prefactor": 18.4}, {"step": "2 H* → H2*", "times": "16", "rev-vdW-DF2": [2.3, 2.41, -12.1, -7.6, -4.4], "r²SCAN+rVV10": [2.49, 2.59, -14.1, -9.2, -5.8], "optB88-vdW": [2.28, 2.4, -12.1, -7.5, -4.4], "RPBE": [2.16, 2.29, -10.9, -6.5, -3.5], "bonds_at_the_saddle": "H–H 0.84 Å", "log10_prefactor": 13.6}, {"step": "H2* → H2(g)", "times": "16", "rev-vdW-DF2": [0.38, 0.38, 10.9, 11.4, 11.8], "r²SCAN+rVV10": [0.42, 0.42, 10.5, 11.1, 11.5], "optB88-vdW": [0.36, 0.36, 11.2, 11.7, 12.0], "RPBE": [0.17, 0.17, 13.0, 13.1, 13.1], "log10_prefactor": 14.8}]}]}, "competing_reactions": {"fastest_steps_of_each_reactant_and_ligand": {"Ti(CH3)2Cp2*": [{"step": "Ti(CH3)2Cp2* → Ti(CH2)(CH3)Cp2* + H*", "values": "as above"}, {"step": "Ti(CH3)2Cp2* → Ti(cyclo[CCHCHCHCH])(CH3)2(Cp)* + H*", "rev-vdW-DF2": [-1.57, 0.46, 8.7, 9.4, 9.9], "r²SCAN+rVV10": [-1.55, 0.54, 7.9, 8.7, 9.3], "optB88-vdW": [-1.44, 0.47, 8.6, 9.3, 9.8], "RPBE": [-0.82, 0.74, 5.7, 6.9, 7.8], "bonds_at_the_saddle": "C–H 1.72 Å", "log10_prefactor": 13.4}, {"step": "Ti(CH3)2Cp2* → Ti(CH3)2(Cp)* + (Cp)*", "note": "Its top isn't a converged saddle, but is held where a learned potential's was.", "rev-vdW-DF2": [-2.51, 8.4, 9.2, 9.7], "r²SCAN+rVV10": [-2.44, 0.42, 8.6, 9.3, 9.8], "optB88-vdW": [-2.22, 0.42, 8.6, 9.4, 9.9], "RPBE": [-1.46, 8.4, 9.2, 9.7], "log10_prefactor": 13.1}, {"step": "Ti(CH3)2Cp2* → Ti(CH3)2Cp2(g)", "rev-vdW-DF2": [1.81, 1.81, -1.1, 2.2, 4.6], "r²SCAN+rVV10": [1.92, 1.92, -2.3, 1.3, 3.7], "optB88-vdW": [1.82, 1.82, -1.2, 2.2, 4.5], "RPBE": [0.14, 0.14, 13.0, 13.1, 13.1], "log10_prefactor": 18.2}], "SiH3N(CH3)2*": [{"step": "SiH3N(CH3)2* → SiH2N(CH3)2* + H*", "values": "as above"}, {"step": "SiH3N(CH3)2* → N(CH3)2* + SiH3*", "rev-vdW-DF2": [-0.5, 0.6, 7.1, 8.2, 8.9], "r²SCAN+rVV10": [-0.51, 0.73, 5.7, 7.0, 8.0], "optB88-vdW": [-0.42, 0.6, 7.2, 8.2, 9.0], "RPBE": [-0.2, 0.66, 6.5, 7.7, 8.5], "bonds_at_the_saddle": "N–Si 3.19 Å", "log10_prefactor": 13.5}, {"step": "SiH3N(CH3)2* → SiH3N(CH3)2(g)", "rev-vdW-DF2": [3.05, 3.05, -12.8, -7.3, -3.4], "r²SCAN+rVV10": [3.24, 3.24, -14.9, -9.0, -4.8], "optB88-vdW": [2.97, 2.97, -12.0, -6.6, -2.8], "RPBE": [1.79, 1.79, 0.5, 3.8, 6.0], "log10_prefactor": 19.5}], "CH3*": [{"step": "CH3* → CH2* + H*", "values": "as above"}, {"step": "CH3* → CH3(g)", "rev-vdW-DF2": [3.22, 3.22, -16.3, -10.5, -6.4], "r²SCAN+rVV10": [3.15, 3.15, -15.5, -9.9, -5.9], "optB88-vdW": [3.12, 3.12, -15.3, -9.7, -5.7], "RPBE": [2.5, 2.5, -8.7, -4.2, -1.1], "log10_prefactor": 17.8}], "(Cp)*": [{"step": "(Cp)* → cyclo[CCHCHCHCH]* + H*", "rev-vdW-DF2": [-0.9, 0.76, 6.1, 7.3, 8.1], "r²SCAN+rVV10": [-1.01, 0.78, 5.9, 7.1, 8.0], "optB88-vdW": [-0.83, 0.82, 5.4, 6.8, 7.7], "RPBE": [-0.69, 0.85, 5.1, 6.5, 7.4], "bonds_at_the_saddle": "C–H 1.53 Å", "log10_prefactor": 14.0}]}, "the_precursor_alone": {"about": "One dose and purge of the precursor on the clean face at 400 °C, in rev-vdW-DF2's simulation.", "gases_given_off_less_taken_up_per_nm2": {"H2(g)": 3.4, "Ti(CH3)2Cp2(g)": -0.81}, "left_on_each_nm2": {"H*": 2.1, "cyclo[CCCCHCH]*": 1.6, "C*": 0.82, "Ti*": 0.81, "C2H2*": 0.39}, "one_of_its_routes": "Ti(CH3)2Cp2(g) → Ti* + 2 cyclo[CCCCHCH]* + 5 H2(g) + C2H2*", "steps": [{"step": "Ti(CH3)2Cp2(g) → Ti(CH3)2Cp2*", "values": "as above"}, {"step": "Ti(CH3)2Cp2* → Ti(CH3)2(Cp)* + (Cp)*", "values": "as above"}, {"step": "Ti(CH3)2(Cp)* → Ti(CH3)(Cp)* + CH3*", "rev-vdW-DF2": [-0.91, 0.41, 7.9, 8.6, 9.2], "r²SCAN+rVV10": [-0.93, 0.49, 7.1, 8.0, 8.6], "optB88-vdW": [-0.85, 7.6, 8.4, 9.0], "RPBE": [-0.77, 0.49, 7.0, 7.9, 8.6], "bonds_at_the_saddle": "Ti–C 2.78 Å", "log10_prefactor": 12.3}, {"step": "Ti(CH3)(Cp)* → Ti(Cp)* + CH3*", "rev-vdW-DF2": [-0.81, 0.61, 6.2, 7.5, 8.4], "r²SCAN+rVV10": [-0.83, 0.68, 5.4, 6.9, 7.9], "optB88-vdW": [-0.84, 0.6, 6.4, 7.6, 8.5], "RPBE": [-1.29, 0.27, 9.9, 10.5, 11.0], "bonds_at_the_saddle": "Ti–C 2.62 Å", "log10_prefactor": 12.9}, {"step": "Ti(Cp)* → Ti(cyclo[CCHCHCHCH])* + H*", "values": "as above"}, {"step": "Ti(cyclo[CCHCHCHCH])* → Ti* + cyclo[CCHCHCHCH]*", "values": "as above"}, {"step": "(Cp)* → cyclo[CCHCHCHCH]* + H*", "values": "as above"}, {"step": "cyclo[CCHCHCHCH]* → cyclo[CCCHCHCH]* + H*", "times": "2", "values": "as above"}, {"step": "cyclo[CCCHCHCH]* → cyclo[CCCCHCH]* + H*", "times": "2", "values": "as above"}, {"step": "CH3* → CH2* + H*", "times": "2", "values": "as above"}, {"step": "CH2* → CH* + H*", "times": "2", "rev-vdW-DF2": [-0.99, 0.52, 7.9, 8.8, 9.3], "r²SCAN+rVV10": [-1.1, 0.53, 7.8, 8.6, 9.2], "optB88-vdW": [-1.02, 0.53, 7.8, 8.7, 9.3], "RPBE": [-1.0, 0.49, 8.2, 9.0, 9.6], "bonds_at_the_saddle": "C–H 1.58 Å", "log10_prefactor": 13.3}, {"step": "2 CH* → C2H2*", "rev-vdW-DF2": [-0.47, 1.39, -2.3, 0.3, 2.1], "r²SCAN+rVV10": [-0.4, 1.49, -3.4, -0.6, 1.3], "optB88-vdW": [-0.41, 1.38, -2.3, 0.3, 2.2], "RPBE": [-0.48, 1.34, -1.8, 0.7, 2.5], "bonds_at_the_saddle": "C–C 2.36 Å", "log10_prefactor": 12.5}, {"step": "2 H* → H2*", "times": "5", "values": "as above"}, {"step": "H2* → H2(g)", "times": "5", "values": "as above"}]}, "by_thermodynamics": {"about": "Each reactant's most favourable overall reaction by itself or with the film, whatever its rate, among the calculated solids and this network's gases, by rev-vdW-DF2's free energy at 300 °C.", "Ti(CH3)2Cp2": {"reaction": "76/5 Ti5Si3(s) + Ti(CH3)2Cp2(g) → 57/5 Ti5Si4(s) + 8 TiH2(s) + 12 TiC(s)", "electronic energy, and free energy at 200, 300 and 400 °C with each gas at 1 bar, in eV": {"rev-vdW-DF2": [-22.35, -21.2, -20.69, -20.15], "r²SCAN+rVV10": [-23.09, -21.93, -21.42, -20.89], "optB88-vdW": [-23.26, -22.11, -21.6, -21.06], "RPBE": [-13.84, -12.68, -12.17, -11.64]}, "agreement": "The functionals agree on the sign at 300 °C, where they differ by up to 9.43 eV, or 50% of its mean size."}, "SiH3N(CH3)2": {"reaction": "7 Ti5Si3(s) + SiH3N(CH3)2(g) → 11/2 Ti5Si4(s) + 9/2 TiH2(s) + 2 TiC(s) + TiN(s)", "electronic energy, and free energy at 200, 300 and 400 °C with each gas at 1 bar, in eV": {"rev-vdW-DF2": [-9.8, -8.61, -8.28, -7.93], "r²SCAN+rVV10": [-10.08, -8.89, -8.56, -8.21], "optB88-vdW": [-10.1, -8.92, -8.58, -8.24], "RPBE": [-6.18, -4.99, -4.66, -4.31]}, "agreement": "The functionals agree on the sign at 300 °C, where they differ by up to 3.92 eV, or 52% of its mean size."}}, "decomposition_in_the_gas": {"method": "Single points in Gaussian bases in our DFT code, on PBE0-D3(BJ) structures, for the single steps that a search with the learned potential OrbMol-v2 found likeliest. Saddles have transition-state theory's rates, and bonds that break without one a ceiling, from rejoining at every collision. The rates are for 10 Pa of the vapour in 100 Pa of N2, and are forward ones alone, so less is lost where the products rejoin. Surfaces, chains and routes of several steps aren't counted, and can be far faster. Against 5 measured rates of silanes' and aluminium alkyls' eliminations at high pressure, the rates were off by a mean factor of 18.1 in ωB97M-V, 19.8 in PBE0-D3(BJ) and 86.0 in r²SCAN-D4. As free-energy barriers, in ωB97M-V, 8 differences between them of over 0.2 eV (0.68 on average) were 29% off, and 100% had the right sign. So ωB97M-V missed our pass mark (tenfold, with differences under 50% off and 85% right in sign). No transition metal's rate was checked, nor the slowing at low pressure. These rates aren't in the simulation.", "Ti(CH3)2Cp2": {"fastest_at_400_°C": "Ti(CH3)2Cp2 → Ti(CH3)Cp2 + CH3", "log10 of a ceiling on the calculated channels' forward rate per second at 200, 300 and 400 °C": {"ωB97M-V": [1.0, 4.1, 6.0], "PBE0-D3(BJ)": [1.0, 4.1, 6.0], "r²SCAN-D4": [0.5, 3.6, 5.8], "ωB97M(2)": [-0.6, 2.1, 4.5], "CCSD(T)": [-0.4, 2.2, 4.4]}}, "SiH3N(CH3)2": {"fastest_at_400_°C": "SiH3N(CH3)2 → SiHN(CH3)2 + H2", "log10 of the calculated channels' forward rate per second at 200, 300 and 400 °C": {"ωB97M-V": [-14.8, -9.8, -6.3], "PBE0-D3(BJ)": [-13.4, -8.7, -5.3], "r²SCAN-D4": [-12.9, -8.3, -4.9], "ωB97M(2)": [-15.8, -10.6, -7.0], "CCSD(T)": [-15.0, -10.0, -6.5]}}}}, "simulated_growth": {"about": "Simulated every 25 °C. Growth is the metal's atoms a nm² in the last cycle, and counts from 0.15. It's unlimited, as in chemical vapour deposition, if it's over 30 or if a dose of the precursor by itself still deposits over a quarter as much after 200 to 1,900 s of it, on the shared steps, which lack any traps or routes that this cycle's add. That deposit may then still be changing, by tenfold or more. What one reactant deposits otherwise is named at about that share, and etching is a net loss of the metal. Such rates assume an endless supply of gas. Self-limited growth needn't be saturated, since the cycle may clear the residues that stop a reactant by itself. A window is where growth is self-limited, the metal's share of the deposit is within 9 at.% of the film's, the precursor doesn't go on depositing with its residues, and no foreign solid is named. One is named only if it's favoured at the end of every dose (in unlimited growth, of the precursor's), among the elements and the incomplete set of compounds, nearly all binary, that were calculated. The face also has to hold over one atom a nm² of each of its foreign elements, even if only in whole ligands, so a solid may be favoured within a window too. Of several, the one that gains most for each of its atoms is named, though another may be more stable. All four functionals put every checked deposition from a halide, a carbonyl or RuO4 too far uphill, by about half of its enthalpy's mean size, so a lack of growth, or etching, may be false even where they agree.", "doubt": "The precursor's carbon has no sink in the model's main runs, so any that stays shuts the face, and limits the growth by assumption. A lack of deposition by the precursor alone, or a window's upper end, is therefore no sign that it's stable. In the other limit, if its carbon can also become graphite with no barrier, which may be too easy, the precursor alone still stops up to 650 °C in rev-vdW-DF2. Other residues, or fragments that don't reach bare C, can still shut the face, so that is no sign of stability either.", "rev-vdW-DF2": {"outcomes": {"50 to 200 °C": "no growth of Ti5Si3, with solid TiC favoured", "225 to 650 °C": "no growth of Ti5Si3, with solid SiC favoured"}, "°C": [100, 150, 200, 250, 300, 350, 400], "Ti in a cycle": [0, 0, 0, 0, 0, 0, 0], "Si in a cycle": [0, 0, 0.075, 0, 0, 0, 0], "Ti from the precursor alone, with no sink for its carbon": [0, 0, 0, 0, 0, 0, 0], "Ti from the precursor alone, if its residues can form solids, and its carbon graphite, with no barrier": [0, 0, 0, 0, 0, 0, 0], "still_changing_in_the_last_cycle": "225 °C", "C left in broken ligands by its first dose": [9.3, 9.4, 9.4, 9.1, 9.2, 10, 9.8], "at_400_°C_where_the_cycles_give_no_growth": {"left_on_each_nm2": {"Si*": 17, "C*": 2.4, "H*": 2.1, "cyclo[CCCCHCH]*": 1.3}}}, "r²SCAN+rVV10": {"outcomes": {"50 to 225 °C": "no growth of Ti5Si3, with solid TiC favoured", "250 to 650 °C": "no growth of Ti5Si3, with solid SiC favoured"}, "°C": [100, 150, 200, 250, 300, 350, 400], "Ti in a cycle": [0, 0, 0, 0.0056, 0, 0, 0], "Si in a cycle": [0, 0, 0, 0.016, 0, 0, 0], "Ti from the precursor alone, with no sink for its carbon": [0, 0, 0, 0, 0, 0, 0], "Ti from the precursor alone, if its residues can form solids, and its carbon graphite, with no barrier": [0, 0, 0, 0, 0, 0, 0], "still_changing_in_the_last_cycle": "250 °C", "C left in broken ligands by its first dose": [9.0, 9.5, 9.6, 9.2, 9.1, 9.5, 10], "at_400_°C_where_the_cycles_give_no_growth": {"left_on_each_nm2": {"Si*": 17, "H*": 2.1, "CH3NCH*": 1.7, "cyclo[CCCCHCH]*": 1.7}}}, "optB88-vdW": {"outcomes": {"50 to 175 °C": "no growth of Ti5Si3, with solid TiC favoured", "200 to 250 °C": "no growth of Ti5Si3, with solid SiC favoured", "275 °C": "no growth of Ti5Si3, with solid Si3N4 favoured", "300 to 650 °C": "no growth of Ti5Si3, with solid SiC favoured"}, "°C": [100, 150, 200, 250, 300, 350, 400], "Ti in a cycle": [0, 0, 0, 0, 0, 0, 0], "Si in a cycle": [0, 0, 0.015, 0, 0, 0, 0], "Ti from the precursor alone, with no sink for its carbon": [0, 0, 0, 0, 0, 0, 0], "Ti from the precursor alone, if its residues can form solids, and its carbon graphite, with no barrier": [0, 0, 0, 0, 0, 0, 0], "still_changing_in_the_last_cycle": "200 to 225 °C", "C left in broken ligands by its first dose": [9.3, 9.4, 9.4, 9.2, 9.6, 11, 10], "at_400_°C_where_the_cycles_give_no_growth": {"left_on_each_nm2": {"Si*": 17, "C*": 2.9, "H*": 2.1, "cyclo[CCCCHCH]*": 1.3}}}, "RPBE": {"outcomes": {"50 to 75 °C": "no growth of Ti5Si3, with solid TiH2 favoured", "100 to 175 °C": "no growth of Ti5Si3", "200 °C": "no growth of Ti5Si3; a dose converts or removes nearly all of the main solid within reach, so the amounts may depend on that assumed depth", "225 to 300 °C": "no growth of Ti5Si3", "325 to 600 °C": "no growth of Ti5Si3, with solid Si3N4 favoured", "625 to 650 °C": "no growth of Ti5Si3"}, "°C": [100, 150, 200, 250, 300, 350, 400], "Ti in a cycle": [0, 0, 0, 0, 0, 0, 0], "Si in a cycle": [0, 0, 0.06, 0, 0, 0, 0], "Ti from the precursor alone, with no sink for its carbon": [0, 0, 0, 0, 0, 0, 0], "Ti from the precursor alone, if its residues can form solids, and its carbon graphite, with no barrier": [0, 0, 0, 0, 0, 0, 0], "still_changing_in_the_last_cycle": "200 °C", "C left in broken ligands by its first dose": [0, 0.0052, 0.011, 0.02, 0.034, 0.052, 0.079], "at_400_°C_where_the_cycles_give_no_growth": {"left_on_each_nm2": {"Si*": 8.5, "C*": 2.1, "H*": 2.1, "N*": 1.8}}}, "rev-vdW-DF2, if every adsorbate crowds every other": {"50 to 100 °C": "no growth of Ti5Si3, with solid TiH2 favoured", "125 to 275 °C": "no growth of Ti5Si3, with solid TiC favoured", "300 to 650 °C": "no growth of Ti5Si3, with solid SiC favoured"}}, "one_simulated_cycle": {"about": "Cycle 100 of rev-vdW-DF2's simulation at 400 °C, on each nm². Only the largest amounts are given.", "doses": [{"dose": "Ti(CH3)2Cp2", "gases_given_off_less_taken_up": {}, "left_after_its_purge": {"Si*": 17, "C*": 2.4, "H*": 2.1, "cyclo[CCCCHCH]*": 1.3, "CH3NCH*": 1.2, "CHCHC*": 0.39}, "change_in_solids": {}}, {"dose": "SiH3N(CH3)2", "gases_given_off_less_taken_up": {}, "left_after_its_purge": {"Si*": 17, "C*": 2.4, "H*": 2.1, "cyclo[CCCCHCH]*": 1.3, "CH3NCH*": 1.2, "CHCHC*": 0.39}, "change_in_solids": {}}]}, "simulated_window_up_to_400_°C": {"rev-vdW-DF2": "none", "r²SCAN+rVV10": "none", "optB88-vdW": "none", "RPBE": "none", "agreement": "No functional has one.", "rev-vdW-DF2, if every adsorbate crowds every other": "none"}}